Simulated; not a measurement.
{"formula": "Sr2EuI6", "space_group": "C2/m", "property": "magnetic ordering temperature, exchange couplings and magnons", "method": {"name": "r²SCAN+U (U = 5.4 eV on Eu) linear response, with a classical Monte Carlo", "program": "The DFT code and UppASD 6.0.2", "known_error": "It gave 0.5 to 2.9 times the measured one, and came within a quarter for none."}, "notes": ["These values belong to the calculated collinear order, which may well not be the real one, and another order would have others.", "The spins are turned slightly, with all the electrons free to relax, and the energy is mapped on E = −Σ J e·e over pairs of unit vectors, so a positive J favours parallel spins.", "The model leaves out anisotropy, which can hold a collinear order against a small gain.", "The Curie–Weiss temperature is much rougher than an ordering temperature, and can have the wrong sign where couplings compete.", "A coupling's neighbours are the number of such pairs that an atom of its first site has, on average.", "With the same couplings, quantum spins S would have mean-field and Curie–Weiss temperatures (S + 1)/S times as large as these classical ones.", "The model leaves out the spins' dipolar energy, which matters where they order at a few kelvin.", "With a U the couplings and magnons may still be too strong. Classical spins order too low, which can hide that in the temperature.", "The values leave out spin–orbit coupling.", "The remaining notes are on the crystal's structure and ground state.", "r²SCAN can make the volume of a compound of divalent Eu 5% too small.", "r²SCAN puts europium's filled 4f states too high, so the real gap may be much wider than r²SCAN's.", "With spin–orbit coupling a gap in r²SCAN+rVV10 is usually too narrow, so it needn't be nearer the real one than the gap without.", "r²SCAN+rVV10 can choose the wrong magnetic order, or give one to a crystal that really has none."], "caution": "Some of these results are doubtful; see the notes after them.", "structure": {"cell": {"a": 19.487, "b": 4.726, "c": 8.846, "beta": 97.41}, "sites": [["Sr", "4i", 0.3337, 0, 0.6685], ["Eu", "2a", 0, 0, 0], ["I", "4i", 0.1675, 0, 0.075], ["I", "4i", 0.1645, 0, 0.5876], ["I", "4i", 0.5028, 0, 0.7483]], "relaxed_in": "r²SCAN+rVV10", "starting_structure": "a guess, made by putting other elements into another crystal's structure, and relaxing or resizing it with learned potentials"}, "values": {"curie_temperature_K": null, "mean_field_temperature_K": null, "curie_weiss_temperature_K": 0.97, "model_keeps_the_order": false, "magnon_bandwidth_meV": null, "mean_spins_with_what_they_induce_μB": {"Eu": 7.0}, "chief_couplings": [{"pair": "Eu–Eu", "distance_Å": 4.73, "neighbours": 2, "J_meV": 0.14}]}, "ground_state": {"method": "r²SCAN+rVV10", "program": "dft", "energy_above_hull_meV_per_atom": 14, "magnetic_order": "ferromagnetic", "kind_of_order_is_decided_in_this_method": false}, "notes_on_the_results": {"notes": ["Europium's couplings are weak, so they can be sensitive to the PAW data, to the U, and to the orbitals on which that acts, which here are orthogonalised pseudo-atomic ones.", "In this calculation it is an insulator.", "All of one atom's couplings add up to: Eu +0.25 meV. The model fades them out between 7 and 14 Å, and each sum is of the faded ones, though the chief couplings are given whole.", "Cooled in UppASD, the model ends in another collinear order, 0.02 meV per spin below this order. That gain is 12.1% of the cooled state's energy. In that state the Eu–Eu pairs at 8.85 Å that are parallel in this order have a mean cosine of −1.00, and the Eu–Eu pairs at 10.03 Å that are parallel in this order have a mean cosine of −1.00.", "In a classical Monte Carlo (UppASD) the cooled state orders at 0.31 K, against 1.1 K in mean field. Since that state isn't the collinear order that was calculated, neither of its temperatures is given as a value. In one direction its order has next to no stiffness, since its layers or chains are hardly coupled or since couplings cancel, and a lone layer or chain of such spins never quite orders. So the Monte Carlo's figure is only an estimate: the temperature at which the order spreads across the finite sample that was simulated, or across one of its layers. Whether and where the real crystal orders would depend on its anisotropy and on quantum fluctuations, which are left out.", "The response is on a k-mesh of 48 points, with a smearing of 0.05 eV.", "The remaining notes are on the crystal's structure and ground state.", "Learned potentials relaxed some other structures of this formula and put them higher, and DFT didn't calculate them, so one may still be lower.", "The magnetic order is undecided, since the lowest states are too close to rank with confidence.", "The gap depends on the order: in r²SCAN+rVV10 and on the same k-points, another state, with opposed spins and no net moment, has a gap that is 0.08 eV wider."]}, "run_times": {"this_property": ["r²SCAN+U single point (9 atoms, 36 k-points, spin-polarised, light settings): 12 s on 4 vCPUs (AMD EPYC).", "r²SCAN+U single point with exchange couplings (9 atoms, 48 k-points, spin-polarised): 13 min on 4 vCPUs (Intel Xeon).", "UppASD, classical Heisenberg Monte Carlo temperature scan with the model's ground state (1 spin and 13 couplings per cell, supercells of some thousands of spins): 89 s on 2 vCPUs (AMD EPYC).", "Together these used 56 vCPU-minutes."]}}